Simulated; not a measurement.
{"formula": "ZnO", "space_group": "P6_3mc", "property": "the electronic and static permittivities, Born charges and optical vibrations at Γ", "method": {"name": "the dielectric response, starting from the crystal as relaxed in r²SCANh", "program": "our DFT code", "run_in": "r²SCANh", "as_run": ["Our DFT code calculated the response to a field and the vibrations at Γ by perturbation theory in r²SCANh, for the relaxed crystal."], "by_quantity": ["birefringence: r²SCANh, of the electrons alone, at long wavelengths; in size", "refractive index: r²SCANh, of the electrons alone, at long wavelengths"], "in_general": "Perturbation theory gives the electronic permittivity and, except in most magnets, the Born charges. Where it can't take the ground state's functional, another stands in. Harmonic vibrations give the ions' part. Against measurements, r²SCAN's electronic permittivity was typically 5% off (HSE06's 2%), at worst 31% high or 66% low, and the top frequency 3%. Across 120 crystals, r²SCAN's static permittivity was typically 4% off below 20, and 21% above. Our DFT code gives the electrons' response and force constants. A repeat uses VASP. Our own scripts take slopes where runs give only forces or Berry phases, impose symmetry and sum rules, find the modes, and apply Gonze and Lee's formulas."}, "notes": ["Our DFT code calculated the response to a field and the vibrations at Γ by perturbation theory in r²SCANh, for the relaxed crystal."], "values": {"electronic_permittivity": 3.91, "static_permittivity": 8.4, "refractive_index": 1.977, "birefringence": 0.016, "lowest_optical_vibration_at_Γ_in_cm⁻¹": 95, "highest_vibration_at_Γ_without_the_longitudinal_shift_in_cm⁻¹": 556, "highest_vibration_at_Γ_with_the_longitudinal_shift_in_cm⁻¹": 588}, "structure": {"cell": {"a": 3.231, "c": 5.195}, "sites": [["Zn", "2b", "1/3", "2/3", 0], ["O", "2b", "1/3", "2/3", 0.3801]], "relaxed_in": "r²SCANh", "starting_structure": "a measured one from the Crystallography Open Database"}, "notes_on_the_results": {"notes": ["Electronic permittivity ε∞, with the ions held: 3.89 in the plane of a and b and 3.95 along c, with a mean of 3.91. Well below the gap and above the vibrations, the mean gives a refractive index of 1.977, and the birefringence is 0.016, with the higher index for a field along c.", "Born charges in e, as means over directions: Zn +2.09, O −2.09. For a shift and a field along c they are +2.12 and −2.12.", "Static permittivity, with the ions free and the cell held: 8.13 in the plane of a and b and 8.97 along c, with a mean of 8.41. Of the 4.50 that the ions add to the mean, 2.83 comes from the vibration at 406 cm⁻¹ (kinetic energy 80% O and 20% Zn) and 1.67 from that at 382 cm⁻¹ (80% O and 20% Zn). The polar vibrations' mean frequency, weighted by what each adds and taken over inverse squares, is 397 cm⁻¹.", "Optical vibrations at Γ, without the longitudinal shift, in cm⁻¹: 95 (×2), 264, 382*, 406* (×2), 438 (×2), 556. Those marked * are infrared-active. The lowest one's kinetic energy is 86% Zn and 14% O, and the highest one's 99% O. With the field that a long polar wave brings, the highest frequency in any direction is 588 cm⁻¹, and that vibration's kinetic energy is 80% O and 20% Zn."]}, "run_times": {"this_calculation": ["Our DFT code, r²SCANh DFPT Γ-point phonons with their ground state (4 atoms, 600 k-points): 2.1 min on 16 vCPUs (Intel Xeon).", "Our DFT code, r²SCANh single point (4 atoms, 245 k-points): 9 s on 16 vCPUs (Intel Xeon).", "Our DFT code, r²SCANh DFPT permittivity and Born charges with their ground state, 2 runs (4 atoms): 48 s (245 k-points) and 3.3 min (847 k-points) on 16 vCPUs (Intel Xeon).", "Together these used 1.7 vCPU-hours."]}}